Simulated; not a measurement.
{"formula": "C11H4O3S2", "space_group": "P2_1", "property": "orbital make-up of the electronic states", "method": {"name": "r²SCAN+rVV10, with Löwdin's projections of the states", "program": "our DFT code", "known_error": "In our tests on 61 crystals, our DFT code and VASP agreed within 0.05 eV on a centre and 1 point on a share nine times in ten, but another choice of orbitals often changes a share by 10 to 60% of itself, and typically moves a centre by 0.1 eV, or by 0.3 for an early metal's d and 0.7 for a metal's p."}, "notes": ["Our DFT code projects the states on free atoms' orbitals, made orthogonal by Löwdin's method, and our own script averages over energy, so counts and shares are approximate.", "A shell's centre is the mean energy of the middle 80% of its filled states, over all its element's atoms, and its marks are the means around their 10% and 90% points. Its count includes its share of the bonds, so a formally empty shell has one too.", "What a shell has below the lowest energy that is counted, as in the 2s bands of N, O and F, is left out, so its count can be short.", "Energies are from the valence-band top, and states are counted down to −12 eV. A shell may have gaps between its marks, so its centre is a mean and needn't be a level. Weight in a distant band can pull a mark far out, and the centre too.", "The shares of the highest filled and the lowest empty state are means over any states that are degenerate with them. Those within 0.3 eV can differ, since a flatter band nearby can outweigh that state.", "The rest of the states lies in shells that aren't named, such as most elements' outer s, or in no orbital, as between the atoms."], "caution": "The crystal's structure or ground state is in some doubt; see the notes after the results.", "structure": {"cell": {"a": 3.671, "b": 10.404, "c": 12.287, "beta": 97.96}, "sites": [["C", "2a", 0.0162, 0, 0.1633], ["C", "2a", 0.106, 0.8667, 0.1845], ["C", "2a", 0.1637, 0.653, 0.2681], ["C", "2a", 0.2087, 0.5228, 0.3097], ["C", "2a", 0.2312, 0.778, 0.1138], ["C", "2a", 0.262, 0.6565, 0.1617], ["C", "2a", 0.3037, 0.2983, 0.3651], ["C", "2a", 0.3039, 0.1786, 0.4232], ["C", "2a", 0.3371, 0.4459, 0.2292], ["C", "2a", 0.3826, 0.526, 0.1323], ["C", "2a", 0.3935, 0.3181, 0.2603], ["H", "2a", 0.0977, 0.0386, 0.0868], ["H", "2a", 0.2924, 0.8036, 0.0328], ["H", "2a", 0.4268, 0.0968, 0.3841], ["H", "2a", 0.4964, 0.2422, 0.2125], ["O", "2a", 0.1412, 0.5667, 0.7752], ["O", "2a", 0.1765, 0.1659, 0.5099], ["O", "2a", 0.499, 0.9929, 0.9512], ["S", "2a", 0.0348, 0.7995, 0.3095], ["S", "2a", 0.1542, 0.4379, 0.4237]], "relaxed_in": "r²SCAN+rVV10", "starting_structure": "a measured one from the Crystallography Open Database"}, "values": {"filled_shells": {"C 2p": {"electrons_per_atom": 2.5, "centre_eV": -5.46, "lower_mark_eV": -9.4, "upper_mark_eV": -1.3}, "H 1s": {"electrons_per_atom": 0.7, "centre_eV": -6.43, "lower_mark_eV": -9.7, "upper_mark_eV": -1.5}, "O 2p": {"electrons_per_atom": 4.6, "centre_eV": -3.89, "lower_mark_eV": -7.1, "upper_mark_eV": -0.9}, "S 3p": {"electrons_per_atom": 3.6, "centre_eV": -4.01, "lower_mark_eV": -8.1, "upper_mark_eV": -1.6}}, "shares_within_0.3_eV_of_the_valence_band_top_percent": {"C 2p": 82, "O 2p": 16, "S 3p": 1, "the rest": 1}, "shares_within_0.3_eV_of_the_conduction_band_bottom_percent": {"C 2p": 55, "S 3p": 25, "O 2p": 17, "the rest": 2}, "shares_of_the_highest_filled_state_percent": {"C 2p": 82, "O 2p": 15, "S 3p": 1, "the rest": 2}, "shares_of_the_lowest_empty_state_percent": {"C 2p": 53, "S 3p": 30, "O 2p": 15, "the rest": 2}}, "ground_state": {"method": "r²SCAN+rVV10", "program": "our DFT code", "energy_above_hull_meV_per_atom": 327, "magnetic_order": "none"}, "notes_on_the_results": {"notes": ["The remaining notes are on the crystal's structure and ground state.", "In our tests on crystals of molecules, so narrow a gap in r²SCAN+rVV10 was typically 25 to 40% narrower than HSE06's, which may itself be too narrow."]}, "run_times": {"this_property": ["Our DFT code, r²SCAN+rVV10 single point with density of states (40 atoms, 63 k-points, 450-point k-mesh for the density of states): 3.1 min on 16 vCPUs (Intel Xeon)."]}}